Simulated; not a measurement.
{"formula": "LaMg2TaN4", "space_group": "Pmn2_1", "property": "spontaneous polarisation and its reversal", "method": {"name": "r²SCAN, by the Berry phase along a path from a relaxed non-polar structure, at 0 K", "program": "The DFT code, with our own scripts for that structure, the path, the branch and the barrier", "known_error": "In our tests on 22 ferroelectric phases, the polarisation at 0 K was typically 28% from the one measured at finite temperature and usually too high, by half or more in all five with barriers under 5 meV per atom. At worst it was 6.6 times the measured one in SrBi₂Ta₂O₉ and 3.5 times in Sn₂P₂S₆, or 1.9 and 2.3 times other published values, which we took up only after seeing those misses. No measurement tests the barrier or the field."}, "notes": ["The polarisation is the change from the reference, a non-polar structure halfway to the reversed crystal, on the one branch that the Berry phase follows over 7 points of a path from there to the crystal, which are interpolated and not relaxed. It is the charge that this route carries, and one that moves other atoms, or turns whole molecules, can give another size or the opposite sign.", "The reference was relaxed with its symmetry held, and is given with its own axes, origin and order of sites.", "The shifts of the crystal's sites run from the reference to the crystal, and are measured from the mean of the N atoms.", "The reference is the top of the path. Another route could be easier.", "The ideal field comes from the path's steepest slope of the energy against the polarisation, with the whole crystal turning over at once. Real crystals switch at far lower fields, by moving the walls between domains, if they don't break down first.", "The search went on to far references, which take a large shear, or a shift of over 1.2 Å for some atom or 0.56 Å as a root mean square.", "Of six far references that were found, DFT was given only the two that a learned potential, PET-OMat, chose after relaxing each itself. No value here is the potential's.", "References were sought only in the crystal's primitive cell. An antipolar order that needs a larger cell wasn't tried, and could lie far lower, even below the crystal.", "The values leave out spin–orbit coupling.", "The remaining notes are on the crystal's structure and ground state.", "The gap in r²SCAN is typically 20 to 30% too narrow, by our tests."], "structure": {"cell": {"a": 7.399, "b": 5.925, "c": 5.478}, "sites": [["La", "2a", 0, 0.1785, 0], ["Mg", "4b", 0.2493, 0.3316, 0.4849], ["Ta", "2a", 0, 0.8061, 0.4801], ["N", "2a", 0, 0.1348, 0.5342], ["N", "2a", 0, 0.7853, 0.1264], ["N", "4b", 0.2159, 0.6612, 0.6066]], "relaxed_in": "r²SCAN", "starting_structure": "a calculated one from the Alexandria database"}, "values": {"spontaneous_polarisation_μC_per_cm2": 93.8, "switching_barrier_upper_bound_meV_per_atom": 80.2, "polar_well_depth_upper_bound_meV_per_atom": 80.2, "ideal_switching_field_upper_bound_MV_per_cm": 27.0, "its_components_along_the_axes_μC_per_cm2": {"c": -93.8}, "quanta_between_branches_μC_per_cm2": {"c": 36.6}, "shifts_along_the_polarisation_Å": {"La": 0.51, "Mg": 0.59, "Ta": 0.62, "N1": 0.32, "N2": -0.18, "N3": -0.07}, "reference_band_gap_eV": 2.17, "reference_energy_above_the_crystal_meV_per_atom": 80.2, "reference_structure": {"space_group": "Pmmn", "origin_choice": 2, "cell": {"a": 4.506, "b": 8.186, "c": 6.199}, "sites": [["La", "2a", 0.25, 0.25, 0.2128], ["Mg", "4e", 0.25, 0.018, 0.6704], ["Ta", "2b", 0.25, 0.75, 0.1943], ["N", "2a", 0.25, 0.25, 0.8081], ["N", "2b", 0.25, 0.75, 0.8774], ["N", "4e", 0.25, 0.5367, 0.3403]]}}, "ground_state": {"method": "r²SCAN", "program": "dft", "energy_above_hull_meV_per_atom": 15, "magnetic_order": "none"}, "notes_on_the_results": {"notes": ["The path has a gap at every point that was calculated.", "A far one, in space group I4/mmm, lies 339 meV per atom above the crystal. It gives no polarisation, since it has no gap, or one under 0.15 eV, in r²SCAN (whose gaps are usually too narrow).", "A far one, in space group Pmna, lies 596 meV per atom above the crystal. It gives no polarisation, since it has no gap, or one under 0.15 eV, in r²SCAN (whose gaps are usually too narrow)."]}, "run_times": {"this_property": ["r²SCAN relaxation, 4 runs (16 atoms): from 13 s (54 k-points, 2 steps) to 36 s (36 k-points, 10 steps) on 4 vCPUs (AMD EPYC), summing to 1.8 min.", "r²SCAN relaxation, 4 runs (16 atoms): from 8 s (96 k-points, 4 steps) to 18 s (448 k-points, 4 steps) on 16 vCPUs (AMD EPYC), summing to 49 s.", "r²SCAN single point (16 atoms, 168 k-points): 21 s on 4 vCPUs (AMD EPYC).", "r²SCAN single point (16 atoms, 420 k-points): 13 s on 16 vCPUs (AMD EPYC).", "r²SCAN single point with band energies (16 atoms, 54 k-points, bands at 69 k-points): 8 s on 16 vCPUs (AMD EPYC).", "r²SCAN single point with band energies (16 atoms, 54 k-points, bands at 8 k-points): 12 s on 4 vCPUs (AMD EPYC).", "r²SCAN single point with Berry-phase polarisation, 7 runs (16 atoms, 240 k-points): 25 to 39 s each on 4 vCPUs (AMD EPYC), summing to 4.1 min.", "The learned potential PET-OMat, screening of polarisation-switching paths (16 atoms, 6 paths): 48 s on 4 vCPUs (AMD EPYC).", "Together these used 48 vCPU-minutes."]}}